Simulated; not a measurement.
{"fragment": "TaCl", "formula": "TaCl", "face": "ε-TaN(10-11)", "about": "Part of a network of reactions for the thermal atomic layer deposition of TaN on itself. The slab was cut from the crystal at rev-vdW-DF2's lattice (a = 5.210, c = 2.913 Å), and is 9.2 Å thick, with its lowest 58% of atoms held and N outermost. In rev-vdW-DF2 it had the lowest surface energy of 12 endings with the film's own formula, of 4 low-index faces that aren't polar, each in its smallest cell. In rev-vdW-DF2's tests of this slab with Cl, CO and an adatom, a finer k-mesh than the energies' moved an energy of adsorption by up to 0.02 eV (0.7%), a wider cell (where the site was the same) by 0.006 eV (0.3%), and more held layers by 0.03 eV (1.1%), where the percentages are of those energies' mean size. Vibrations are taken on a rigid slab, so by the reduced mass the stretch of a bond to one of its N, other than H's, can be a quarter or more too low. The film is taken to be this form of the crystal, though it may grow in another, or be amorphous.", "method": "Plane-wave PAW DFT. rev-vdW-DF2 made the structures and vibrations, from starts that learned potentials proposed, and r²SCAN+rVV10, optB88-vdW and RPBE are single points on those structures. optB88-vdW is close kin to rev-vdW-DF2, so their agreement shows little, and RPBE has no dispersion, so it binds large fragments too weakly. A star marks what is adsorbed. Each fragment is alone in its cell on a clean face, where a film that grows is crowded and rough. Energies are electronic, with no zero-point energy unless they say so. The slab is Ta48N48, with its lowest 56 atoms held, in a cell of 1.12 nm² by 25 Å, with a dipole correction. Its k-mesh is 2×2 shifted for structures and 3×3 shifted for energies, which are extrapolated from a Gaussian smearing of 0.2 eV. Each energy had a search for lower electronic states. rev-vdW-DF2's also tested for a magnet, and the other methods have spin only where it found one. Free molecules and solids were relaxed in rev-vdW-DF2 too, in cells and meshes of their own, and each method has one cutoff for them and the slab. Atoms count as bonded within 1.22 times the sum of their covalent radii plus 0.1 Å, and hollows of different stacking aren't told apart. Wavenumbers are with the slab held still, so by the reduced mass the stretch of a bond to one of its atoms is too low, by up to about half where that atom is much the lighter.", "search": "The learned potential PET-MAD relaxed 40 starts, which were made by docking it at random sites. It then tried 16 changes to the lowest. Another learned potential relaxed 48 more starts. DFT relaxed 3 of the proposed structures.", "known_errors": ["Against 9 binding energies of H, O and small molecules on Ru, Rh and Ir, derived from measurements, the mean absolute error was 0.33 eV (29% of the mean size) in rev-vdW-DF2, 0.49 (43%) in r²SCAN+rVV10, 0.33 (29%) in optB88-vdW and 0.29 (25%) in RPBE. In rev-vdW-DF2, all of them were too strong. RPBE's error is mostly that of NH₃ and two alkanes, which it binds too weakly or not at all. In rev-vdW-DF2, 7 differences between them of over 0.2 eV (0.61 on average) were 25% off, and 100% had the right sign. So rev-vdW-DF2 missed our pass mark (0.2 eV and 25%, with differences under 50% off and 85% right in sign). Trends between faces are barely tested. No measured case had a halogen, a precursor or a large ligand, or was on Mo or a compound.", "In all 26 whole reactions that were checked against tabulated enthalpies (of metal halides, carbonyls and RuO₄), all four methods put the way from the gaseous precursor to the film too far uphill, by a mean 1.6 to 1.9 eV a molecule (47% to 57% of the mean size). Their spread doesn't show this error, and how it's shared among the steps is unknown.", "A random 75 early fragments were searched again, about three times as hard and from another seed. In rev-vdW-DF2 that found a state over 0.1 eV lower (3% of a mean formation energy) in 6 of them, by at most 0.8 eV. The larger ones among them had had about 50 to 65 starts on PET-MAD, where later ones have 112."], "first_starts_that_became_something_else_on_PET-MAD": {"Ta* + Cl*": 1}, "formation_energy_eV": {"reaction": "Ta(solid) + HCl(g) → TaCl* + 0.5 H2(g)", "rev-vdW-DF2": -1.39, "r²SCAN+rVV10": -1.46, "optB88-vdW": -1.51, "RPBE": -1.11, "range": "0.40 eV, 29% of their mean size (0.12 eV without RPBE)", "signs": "agree"}, "in_rev-vdW-DF2": {"bonded": "Ta to 2 N and 4 Ta", "bonds_to_the_slab_Å": {"Ta1–N(s)": [2.0, 2.06], "Ta1–Ta(s)": [2.84, 2.88, 3.11, 3.34]}, "own_bonds_Å": {"Ta1–Cl2": 2.31}, "bader_charge_e": 0.69, "bader_charges_e": {"Ta1": 1.31, "Cl2": -0.62}, "work_function_eV": {"clean": 4.28, "with_it": 4.76}, "d_band_centre_of_the_bonded_atoms_when_clean_eV": 0.95, "largest_move_of_a_slab_atom_Å": 0.2, "wavenumbers_cm-1": "32 46 98 154 162 368", "poses_and_their_eV_above_it_on_the_structures_mesh": [["Ta to 2 N and 4 Ta", 0.0], ["Ta to 2 N and 4 Ta; Cl to 1 Ta", 0.29]], "structure_Å": "Ta1 0.00 0.00 0.99; Cl2 0.11 0.40 3.26; Ta(s) -1.68 0.19 -1.29; Ta(s) 0.26 2.76 -0.87; Ta(s) 0.32 -2.48 -0.86; N(s) 0.38 0.71 -0.91; Ta(s) 2.47 0.08 -0.49; N(s) -1.19 -1.38 0.17"}, "run_times": ["a search for a fragment's poses with the learned potential PET-MAD (98 atoms): 150 s on 16 vCPUs (AMD EPYC).", "relaxations with a learned potential, and not DFT (98 atoms): 4 s on one shared H100.", "rev-vdW-DF2 relaxation of a slab, 4 runs (96 to 98 atoms): 72 to 364 s each on 16 vCPUs (AMD EPYC, Intel Xeon).", "rev-vdW-DF2 single point on a slab, with a search for lower electronic states, 3 runs (96 to 98 atoms): 51 to 1,144 s each on 16 vCPUs (Intel Xeon).", "r²SCAN+rVV10 single point on a slab, with a search for lower electronic states, 2 runs (96 to 98 atoms): 342 to 514 s each on 16 vCPUs (AMD EPYC, Intel Xeon).", "optB88-vdW single point on a slab, with a search for lower electronic states, 2 runs (96 to 98 atoms): 78 to 141 s each on 16 vCPUs (AMD EPYC, Intel Xeon).", "RPBE single point on a slab, with a search for lower electronic states, 2 runs (96 to 98 atoms): 72 to 153 s each on 16 vCPUs (AMD EPYC, Intel Xeon).", "rev-vdW-DF2 force constants of an adsorbate by finite differences in the DFT code (98 atoms): 417 s on 16 vCPUs (Intel Xeon)."]}